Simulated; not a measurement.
{"formula": "Tl2Pb3CeSe6", "space_group": "C2/m", "property": "electric field gradients and quadrupole couplings", "method": {"name": "r²SCAN+rVV10", "program": "dft", "known_error": "In our tests on 74 crystals, 83 quadrupole couplings of various elements lay typically 10% from the measured ones, and within 25% four times in five, though small ones can be far off."}, "notes": ["The gradients are for atoms at rest. Vzz is the tensor's principal value of largest size. A site's number counts its element's sites in the structure's order.", "Spin–orbit coupling is left out, which can move the gradients at and beside Tl, Pb and Ce. In our tests it moved some heavy elements' by next to nothing, and Bi's in Bi₂Se₃ by over half.", "We haven't compared a gradient at Tl, Pb1 and Pb2 with measurement, so the known error doesn't cover it.", "The remaining notes are on the crystal's structure and ground state.", "r²SCAN leaves the 4f electron of trivalent Ce at the Fermi level, which can make an insulator a metal. A partly filled 4f shell has several states in r²SCAN, and a calculation can end in one that is up to 0.1 eV per atom above the lowest.", "Without spin–orbit coupling, the gap in r²SCAN+rVV10 of a compound of Pb, Bi or Po can be far wider than the real one, as it is in PbTe and Bi₂Te₃."], "caution": "Some of these results are doubtful; see the notes after them.", "structure": {"cell": {"a": 7.701, "b": 13.238, "c": 7.417, "beta": 109.9}, "sites": [["Tl", "4g", 0, 0.1683, 0], ["Pb", "2c", 0, 0, 0.5], ["Pb", "4h", 0, 0.3368, 0.5], ["Ce", "2b", 0, 0.5, 0], ["Se", "4i", 0.2803, 0, 0.2557], ["Se", "8j", 0.2317, 0.3499, 0.2431]], "relaxed_in": "r²SCAN+rVV10", "starting_structure": "a calculated one from the Alexandria database"}, "values": {"sites": {"Tl": {"Vzz_1e21_V_per_m2": 2.3, "asymmetry": 0.81}, "Pb1": {"Vzz_1e21_V_per_m2": 29.1, "asymmetry": 0.01, "Vzz_axis": "towards a neighbouring Se"}, "Pb2": {"Vzz_1e21_V_per_m2": 8.52, "asymmetry": 0.92, "Vzz_axis": "at 47° to its shortest bond (to Se)"}, "Ce": {"Vzz_1e21_V_per_m2": null}, "Se1": {"Vzz_1e21_V_per_m2": -5.73, "asymmetry": 0.69}, "Se2": {"Vzz_1e21_V_per_m2": -6.03, "asymmetry": 0.36}}}, "ground_state": {"method": "r²SCAN+rVV10", "program": "dft", "energy_above_hull_meV_per_atom": 24, "magnetic_order": "none"}, "notes_on_the_results": {"notes": ["In 10²¹ V/m², Vzz comes out as +6.03 (asymmetry 0.71) at Ce. That isn't given as a value, since the f shell may be partly filled, and this calculation can't be relied on for which of its orbitals are filled.", "By Löwdin's projections, Pb1's p orbital along the axis of Vzz holds 0.43 electrons, and the two across it 0.56 each on average; Pb2's p orbital along the axis of Vzz holds 0.50 electrons, and the two across it 0.55 each on average. These counts move charge from anions to cations, so they compare only between sites with like neighbours, and to about 0.03 electron. In our tests an imbalance of under 0.2 electron followed the gradient poorly.", "Where the asymmetry is near 1, Vzz's sign and axis say little.", "The remaining notes are on the crystal's structure and ground state.", "Its Ce comes out tetravalent, with no moment, which is doubtful in a compound without N, O, F or Cl: in our tests Ce was trivalent in all 30 such compounds that had a gap and a measured structure, though most of their formulas ask for that. So the real crystal, if it exists, may have moments on Ce, and then a narrower gap or none, whatever the method's usual error."]}, "run_times": {"this_property": ["r²SCAN+rVV10 single point with electric field gradients (12 atoms, 5×5×5 k-mesh): 18 s on 16 vCPUs (Intel Xeon).", "r²SCAN+rVV10 single point (12 atoms, 5×5×5 k-mesh): 34 s on 16 vCPUs (Intel Xeon).", "Together these used 14 vCPU-minutes."]}}